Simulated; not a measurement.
{"formula": "V3OF11", "space_group": "P2_1", "property": "band gap", "method": {"name": "HSE06, without phonons or spin–orbit coupling", "program": "dft", "known_error": "In our tests on seven magnetic oxides of Ti or V, HSE06's gap was 0.9 to 2.2 eV wider than the measured one."}, "notes": ["Excitations within a partly filled d shell can absorb light far below this gap.", "Coordinates of k are in the reciprocal axes of the conventional cell.", "The remaining notes are on the crystal's structure and ground state.", "r²SCAN+U+rVV10 can choose the wrong magnetic order, or give one to a crystal that really has none.", "A U can give moments to a compound with one d electron that really has none, as it does the metal SrVO₃, and VO₂, whose ions really pair."], "caution": "The crystal's structure or ground state is in some doubt; see the notes after the results.", "structure": {"cell": {"a": 5.346, "b": 4.957, "c": 13.858, "beta": 98.51}, "sites": [["V", "2a", 0.0287, 0, 0.1619], ["V", "2a", 0.25, 0.4674, 0.5001], ["V", "2a", 0.4418, 0.986, 0.8317], ["O", "2a", 0.2281, 0.6666, 0.8677], ["F", "2a", 0.0675, 0.8424, 0.0531], ["F", "2a", 0.0664, 0.7767, 0.5344], ["F", "2a", 0.1123, 0.0848, 0.2836], ["F", "2a", 0.1197, 0.1803, 0.7987], ["F", "2a", 0.2266, 0.582, 0.3813], ["F", "2a", 0.2509, 0.2829, 0.1326], ["F", "2a", 0.2694, 0.3404, 0.6171], ["F", "2a", 0.3878, 0.7816, 0.2016], ["F", "2a", 0.3921, 0.8401, 0.7172], ["F", "2a", 0.4364, 0.1561, 0.4657], ["F", "2a", 0.4398, 0.0795, 0.9518]], "relaxed_in": "r²SCAN+U+rVV10 (U = 1 eV on V)", "starting_structure": "a calculated one from the Materials Project"}, "values": {"band_gap_eV": 3.57, "gap_type": "direct", "valence_top_at": "zone-boundary point k = (0.5, 0.5, −0.5)", "conduction_bottom_at": "zone-boundary point k = (0.5, 0.5, −0.5)", "least_direct_gap_eV": 3.57, "sizes_of_the_largest_moments_within_atomic_spheres_μB": {"V": 0.75}}, "ground_state": {"method": "r²SCAN+U+rVV10", "program": "dft", "energy_above_hull_meV_per_atom": 13, "band_gap_eV": 1.83, "magnetic_order": "antiferromagnetic", "kind_of_order_is_decided_in_this_method": false}, "notes_on_the_results": {"notes": ["The valence bands are as high at a point near k = (0.39, 0.33, 0.06), to within 0.01 eV.", "The conduction bands are as low at Γ, to within 0.01 eV.", "The remaining notes are on the crystal's structure and ground state.", "Another structure of this formula, one from the Materials Project in space group Pc, lies 7 meV per atom below the crystal.", "The magnetic order is undecided, since the lowest states are too close to rank with confidence."]}, "run_times": {"this_property": ["HSE06 single point with band energies (30 atoms, 24 k-points, bands at 7 k-points, spin-polarised): 5.7 min on 16 vCPUs (Intel Xeon)."]}}